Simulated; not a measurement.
{"formula": "CsLaMgBr6", "space_group": "P-31c", "property": "Bader charges", "method": {"name": "r²SCAN+rVV10, with Bader's analysis of the density", "program": "our DFT code", "known_error": "In our tests on over 100 crystals, our DFT code's and VASP's mean charges of an element differed by 0.01 e in the median, and by about 0.3 e at most, in perchlorates, where our DFT code's match a calculation with all the electrons."}, "notes": ["A Bader charge is not an oxidation state: in a salt it's usually smaller, and in an alloy it also counts how the atoms share the space.", "Our own script averages the atoms' charges, and gives any maximum of the density on a bond between two like atoms of a non-metal or metalloid to those atoms.", "The remaining notes are on the crystal's structure and ground state.", "The gap of a halide in r²SCAN+rVV10 is typically 25 to 35% too narrow, by our tests."], "structure": {"cell": {"a": 7.308, "c": 15.62}, "sites": [["Cs", "2b", 0, 0, 0], ["La", "2c", "1/3", "2/3", 0.25], ["Mg", "2d", "2/3", "1/3", 0.25], ["Br", "12i", 0.0265, 0.3845, 0.6473]], "relaxed_in": "r²SCAN+rVV10", "starting_structure": "a calculated one from the Alexandria database"}, "values": {"mean_charges_e": {"Cs": 0.88, "La": 2.03, "Mg": 1.72, "Br": -0.77}, "mean_basin_volumes_Å3": {"Cs": 40.1, "La": 21.8, "Mg": 6.0, "Br": 42.7}}, "ground_state": {"method": "r²SCAN+rVV10", "program": "our DFT code", "energy_above_hull_meV_per_atom": 88, "magnetic_order": "none"}, "notes_on_the_results": {"notes": ["The basins leave out 10% of the cell, where the density is under 0.001 electrons per bohr³."]}, "run_times": {"this_property": ["Our DFT code, r²SCAN+rVV10 single point with Bader charges (18 atoms, 75 k-points): 7 s on 16 vCPUs (AMD EPYC)."]}}